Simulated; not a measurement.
{"formula": "LiReO2F4", "space_group": "P-42_1m", "property": "electronic permittivity and Born charges", "method": {"name": "HSE06 perturbation theory, with the ions held, on the structure from r²SCAN+rVV10", "program": "dft", "known_error": "In our tests of HSE06 on 19 crystals without moments, the electronic permittivity was typically 2% from the measured one, and at worst 35% too low."}, "notes": ["The indices and the reflectance, at normal incidence, hold well below the gap and above the vibrations, and the polarisability is by Clausius and Mossotti's relation. A single permittivity is a mean over directions, and the single index and the reflectance follow from the mean electronic permittivity. The principal indices are listed lowest first, and the birefringence is their spread.", "Tensors have x along a and y in the plane of a and b, and a Born tensor is that of the atom at its site's listed position, with a row for each direction of the field. An element's sites are numbered in the structure's order.", "The structure's stability wasn't tested in HSE06.", "The values leave out spin–orbit coupling.", "The remaining notes are on the crystal's structure and ground state.", "The gap of a halide in r²SCAN+rVV10 is typically 25 to 35% too narrow, by our tests.", "With spin–orbit coupling a gap in r²SCAN+rVV10 is usually too narrow, so it needn't be nearer the real one than the gap without."], "values": {"electronic_permittivity": 2.54, "refractive_index": 1.59, "principal_refractive_indices": [1.593, 1.593, 1.593], "birefringence": 0.001, "reflectance_below_the_gap": 0.052, "electronic_polarisability_Å3_per_formula_unit": 7.65, "electronic_permittivity_tensor": [[2.54, 0, 0], [0, 2.54, 0], [0, 0, 2.54]], "born_charges_e": [{"site": "Li", "mean": 1.25, "tensor": [[1.2, -0.05, 0], [-0.05, 1.2, 0], [0, 0, 1.34]]}, {"site": "Re", "mean": 4.76, "tensor": [[4.92, -0.14, 0], [-0.14, 4.92, 0], [0, 0, 4.43]]}, {"site": "O", "mean": -0.88, "tensor": [[-0.92, -0.39, 0.49], [-0.39, -0.92, 0.49], [0.5, 0.5, -0.8]]}, {"site": "F1", "mean": -1.15, "tensor": [[-0.96, -0.3, -0.47], [-0.3, -0.96, -0.47], [-0.41, -0.41, -1.53]]}, {"site": "F2", "mean": -0.97, "tensor": [[-1.18, -0.71, -0.29], [-0.71, -1.18, -0.29], [-0.27, -0.27, -0.55]]}]}, "structure": {"cell": {"a": 4.644, "c": 8.763}, "sites": [["Li", "2c", 0, 0.5, 0.0801], ["Re", "2c", 0, 0.5, 0.7219], ["O", "4e", 0.2, 0.7, 0.6023], ["F", "4e", 0.1885, 0.6885, 0.9047], ["F", "4e", 0.2195, 0.7195, 0.2402]], "relaxed_in": "r²SCAN+rVV10", "starting_structure": "a measured one from the Crystallography Open Database"}, "ground_state": {"method": "r²SCAN+rVV10", "program": "dft", "energy_above_hull_meV_per_atom": 0, "magnetic_order": "none"}, "run_times": {"this_property": ["HSE06 single point (16 atoms, 16 k-points): 12 s on 16 vCPUs (AMD EPYC).", "HSE06 DFPT permittivity and Born charges with their ground state (16 atoms, 16 k-points, further k-points of its own for the field's response): 28 s on 16 vCPUs (AMD EPYC).", "Together these used 11 vCPU-minutes."]}}